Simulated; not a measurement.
{"formula": "Co4PdPt4", "space_group": "I4/mmm", "property": "orbital make-up of the electronic states", "method": {"name": "r²SCAN, with Löwdin's projections of the states", "program": "our DFT code", "known_error": "In our tests on 61 crystals, our DFT code and VASP agreed within 0.05 eV on a centre and 1 point on a share nine times in ten, but another choice of orbitals often changes a share by 10 to 60% of itself, and typically moves a centre by 0.1 eV, or by 0.3 for an early metal's d and 0.7 for a metal's p."}, "notes": ["Our DFT code projects the states on free atoms' orbitals, made orthogonal by Löwdin's method, and our own script averages over energy, so counts and shares are approximate.", "A shell's centre is the mean energy of the middle 80% of its filled states, over all its element's atoms, and its marks are the means around their 10% and 90% points. Its count includes its share of the bonds, so a formally empty shell has one too.", "Energies are from the Fermi level, and states are counted down to −12 eV. A shell may have gaps between its marks, so its centre is a mean and needn't be a level. Weight in a distant band can pull a mark far out, and the centre too.", "Densities of states are of both spins, and are converged to about 5%, except beside narrow peaks and in dips. Those at the Fermi level are averaged over about 0.1 eV, so beside a steep edge they take in its tail.", "The rest of the states lies in shells that aren't named, such as most elements' outer s, or in no orbital, as between the atoms. Most metals' empty p shells aren't projected on, so their neighbours' counts and shares take in part of that weight.", "These states are calculated without spin–orbit coupling, which would split Pt 5d.", "The remaining notes are on the crystal's structure and ground state.", "r²SCAN puts the magnetic metals Cr, Fe and Co too low in energy beside many of their compounds, so one that has been made can seem unstable, most of all where that element is among its competing phases.", "r²SCAN can give a metal moments that are too large, or that the real one lacks, and can choose the wrong order."], "structure": {"cell": {"a": 7.971, "c": 3.82}, "sites": [["Co", "8i", 0.3522, 0, 0], ["Pd", "2a", 0, 0, 0], ["Pt", "8h", 0.3297, 0.3297, 0]], "relaxed_in": "r²SCAN", "starting_structure": "a calculated one from the Alexandria database"}, "values": {"filled_shells": {"Co 3d": {"electrons_per_atom": 7.6, "centre_eV": -2.91, "lower_mark_eV": -5.2, "upper_mark_eV": -0.8}, "Pd 4d": {"electrons_per_atom": 9.2, "centre_eV": -3.27, "lower_mark_eV": -5.9, "upper_mark_eV": -1.2}, "Pt 5d": {"electrons_per_atom": 9.0, "centre_eV": -3.63, "lower_mark_eV": -6.0, "upper_mark_eV": -1.0}}, "states_at_the_fermi_level_per_eV_per_atom": 0.72, "mean_states_per_eV_per_atom_in_ranges_from_the_fermi_level": {"−1.5 to 0 eV": 1.14, "−0.3 to 0 eV": 0.75, "0 to 0.3 eV": 0.77, "0 to 1.5 eV": 0.88}, "shares_at_the_fermi_level_percent": {"Co 3d": 48, "Pt 5d": 31, "Pd 4d": 7, "the rest": 14}, "states_at_the_fermi_level_per_eV_per_atom_of_its_element": {"Co 3d": 0.77, "Pd 4d": 0.43, "Pt 5d": 0.5}}, "ground_state": {"method": "r²SCAN", "program": "our DFT code", "energy_above_hull_meV_per_atom": 56, "magnetic_order": "ferromagnetic"}, "notes_on_the_results": {"notes": ["Within 1.5 eV of the Fermi level the density of states, per eV and atom and averaged over about 0.1 eV, is highest (1.70) at the lower end of that range. Within 1.5 eV of the Fermi level it is lowest (0.26) at the upper end of that range."]}, "run_times": {"this_property": ["Our DFT code, r²SCAN single point with density of states (9 atoms, 10×10×10 k-mesh, 19×19×19 k-mesh for the density of states, spin-polarised): 1.8 min on 16 vCPUs (Intel Xeon)."]}}